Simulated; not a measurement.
{"material": "amorphous Si₉₁Al₉ oxide", "family": "silicate glasses and oxynitrides", "design": {"base": "Si", "second": "Al", "second_percent": 9, "third": null, "third_percent": 0, "fourth": null, "fourth_percent": 0, "nitrogen": 0}, "nominal_atomic_percent": {"Al": 3.05, "O": 66.16, "Si": 30.8}, "method": "The learned potential PET-MAD-S 1.6 cooled 6 melts of about 100 atoms (starting temperature 4300 to 4500 K) at 95 to 99 K/ps, with its pressure corrected to DFT's, to 45% of their starting temperature, and then to 300 K in a few ps. r²SCAN+rVV10 then relaxed each glass's atoms and volume at 0 K. Springs kept the hot anions from pairing. So fast a quench leaves more disorder than a real glass has, and the composition may really crystallise or unmix. VASP then calculated the cells in r²SCAN+rVV10 at one k-point, without spin. A cell counts as relaxed if no force is over 0.15 eV/Å. A learned potential proposes how the ions follow a strain or a field, and directions in which it slides are pinned. That can leave one cell's modulus a fifth too high. The moduli are Voigt's averages, an upper bound. Neighbours are counted within 1.32 times the cation's usual distance to its three nearest anions, and their means are over the cations. The mean bond length averages each kind of bond's median. The formation energy is from the elements' crystals and molecules, whose runs had their own cutoff and k-meshes, with no correction. The electrons' responses are plain r²SCAN's. The spectrum is of independent electrons on a finer mesh, with the empty bands raised by HSE06's shift. Tauc's line is fitted where α is 30,000 to 200,000 per cm, and no gap is given where it ends well below the cells' lowest transitions. The index is at 633 nm, from ε∞ in a finite field, with that spectrum's dispersion.", "check_against_measurements": {"summary": "Against measurements on dense films and bulk glasses of oxides and oxynitrides, this method's mean error, and its root-mean-square error in a change, were: density 1% low and 5% (45 cases); Young's modulus 18% low and 21% (29 cases); index 1% high and 3% (34 cases); dielectric constant κ 3% low and 37% (76 cases); Tauc gap 13% low and 23% (31 cases, and 1 with no value). Over amorphous materials of all sorts, they were 1% high and 2% for 50 bond lengths, and 1% high and 13% for 53 coordination numbers. No formation energy or thermal conductivity was compared.", "properties": {"density": {"bar": "met", "least_change_taken_as_resolved": "12%"}, "Young's modulus": {"bar": "missed, with an error in a change of 21% (23% among films), against a bar of 11% and 64% for predicting no change", "least_change_taken_as_resolved": "26%"}, "refractive index": {"bar": "missed, with an error in a change of 4.1% among films, against a bar of 3.5% and 19% for predicting no change", "least_change_taken_as_resolved": "7%"}, "dielectric constant κ": {"bar": "missed, with an error in a change of 37% (45% among films), against a bar of 15% and 90% for predicting no change", "least_change_taken_as_resolved": "45%"}, "Tauc gap": {"bar": "missed, with an error in a change of 23%, against a bar of 9% and 39% for predicting no change", "least_change_taken_as_resolved": "26%"}, "mean bond length": {"bar": "missed, with an error in a change of 2.7% among films, against a bar of 2% and 22% for predicting no change", "least_change_taken_as_resolved": "4%"}, "mean coordination number": {"bar": "missed, with an error in a change of 13% (15% among films), against a bar of 10% and 69% for predicting no change", "least_change_taken_as_resolved": "17%"}}}, "density_g_per_cm3": {"mean": 2.26, "standard_error": 0.024, "cells": 6}, "youngs_modulus_gpa": {"mean": 71.481, "standard_error": 2.576, "cells": 6}, "refractive_index": {"mean": 1.478, "standard_error": 0.004, "cells": 4}, "static_dielectric_constant": {"mean": 3.972, "standard_error": 0.016, "cells": 4}, "tauc_gap_ev": {"mean": 7.5, "standard_error": 0.073, "cells": 4}, "mean_coordination": {"mean": 4.0, "standard_error": 0.008, "cells": 6}, "mean_bond_length_angstrom": {"mean": 1.63, "standard_error": 0.003, "cells": 6}, "formation_energy_ev_per_atom": {"mean": -2.985, "standard_error": 0.007, "cells": 6}, "reuss_lower_bound_on_youngs_modulus_gpa": 65.805, "neighbours": {"Al": {"O": {"number": 4.0, "median_distance_angstrom": 1.751}}, "O": {"Al": {"number": 0.182, "median_distance_angstrom": 1.751}, "Si": {"number": 1.863, "median_distance_angstrom": 1.619}}, "Si": {"O": {"number": 4.0, "median_distance_angstrom": 1.619}}}, "spectrum": {"note": "Near and below the gap it includes the defect states that so fast a quench leaves.", "photon_energy_ev": [6.5, 7.0, 7.5, 8.0, 8.5, 9.0, 9.5, 10.0, 10.5], "epsilon_2": [0.002, 0.009, 0.026, 0.068, 0.161, 0.313, 0.508, 0.801, 1.075]}, "notes_on_the_results": {"remarks": ["HSE06's highest filled and lowest empty levels at Γ, which may be a defect's, lie 6.82, 6.11, 5.89, 6.47 eV apart in the cells. It puts the six levels on each side of the gap 1.14 eV further apart, on average, than r²SCAN does.", "Tauc's line is fitted to the cells' mean r²SCAN spectrum of independent electrons, raised by that much, where α is 30,000 to 200,000 cm⁻¹. α first reaches 10,000 cm⁻¹ at 7.80 eV and 100,000 cm⁻¹ at 9.20 eV.", "The cells' own indices are 1.473, 1.490, 1.474, 1.477, and those cells' mean density is 2.285 g/cm³."]}, "run_times": ["melt and quench on the learned potential PET-MAD-S 1.6 (with VASP's single points, to correct its pressure), 6 runs (98 to 103 atoms): 4,566 to 10,377 s each on 4 vCPUs (AMD EPYC).", "r²SCAN+rVV10 relaxation in VASP, 6 runs (98 to 103 atoms): 283 to 410 s each on 16 vCPUs (AMD EPYC).", "r²SCAN response to a field in VASP, 4 runs (98 to 103 atoms): 972 to 3,811 s each on 16 vCPUs (AMD EPYC).", "r²SCAN response to a field in VASP (again, by damped steps, as the Born charges had missed their sum rule), 4 runs (98 to 103 atoms): 1,854 to 3,002 s each on 16 vCPUs (AMD EPYC).", "r²SCAN+rVV10 force constants in VASP, 4 runs (98 to 103 atoms): 431 to 641 s each on 16 vCPUs (AMD EPYC, Intel Xeon).", "r²SCAN+rVV10 elastic constants in VASP, 6 runs (98 to 103 atoms): 645 to 1,342 s each on 16 vCPUs (AMD EPYC).", "HSE06 levels in VASP, 4 runs (98 to 103 atoms): 143 to 332 s each on 16 vCPUs (AMD EPYC).", "r²SCAN optical spectrum in VASP, 4 runs (98 to 103 atoms): 437 to 675 s each on 16 vCPUs (AMD EPYC)."]}